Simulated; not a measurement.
{"formula": "AlAs", "space_group": "F-43m", "property": "a calculation that gave no result", "of": {"calculation": "a search for hops corrected by DFT", "settings": {"ion": "As", "by": "interstitial", "charge": 0, "directions": 1}}, "method": {"name": "a search for hops corrected by DFT, for the crystal as relaxed in r²SCAN", "program": "UPET 0.3.1, and the DFT code"}, "notes": ["The remaining notes are on the crystal's structure and ground state.", "The gap in r²SCAN is typically 20 to 30% too narrow, by our tests."], "structure": {"cell": {"a": 5.678}, "sites": [["Al", "4a", 0, 0, 0], ["As", "4c", 0.25, 0.25, 0.25]], "relaxed_in": "r²SCAN", "starting_structure": "a measured one from the Crystallography Open Database"}, "ground_state": {"method": "r²SCAN", "program": "dft", "energy_above_hull_meV_per_atom": 0, "magnetic_order": "none"}, "notes_on_the_results": {"notes": ["No barrier is given for interstitial As in a neutral cell, since DFT didn't settle the saddle in 10 steps from the learned potential's structure. The search ran in the learned potential PET-MAD, in a supercell of 54 atoms that repeats every 12.0 Å, with the crystal's lattice held. The supercell is neutral, but its interstitial may pass charge to the crystal's bands, and a real one may be charged. As the potential relaxes it in this supercell, without DFT, the interstitial can rest in several forms. Form A is a pair of As atoms 2.35 Å apart that share one As site. Form B, which is 0.10 eV higher, is at (0.10, 0.29, 0.67), with 1 Al at 2.29 Å and 2 As at 2.39 to 2.56 Å. In r²SCAN, form A is the lowest, and form B is 0.57 eV higher. Energies are counted from the interstitial's lowest form, and the potential's values, in the same supercell, are in brackets. Those, and the lengths of the hops, come from structures that the potential relaxed and DFT didn't. The interstitial's hop calculated in r²SCAN is one from form A to form B, in which 2 atoms move together, by 1.38 and 1.24 Å, with its saddle at 0.56 eV (0.35). DFT's steps broke off before they had settled the saddle at 0.56 eV, so that energy is only the last step's, and is no result. The potential's own energies, on structures that it relaxed and DFT didn't, give 0.35 eV in this supercell. Taken as they stand, DFT's give a path in the (111) plane at 0.57 eV. That figure comes from a run that broke down, so it is no result. The potential's own figures are also in doubt, since the search failed to reach the saddle of a hop that may decide the barrier. Within one search, any second potential only recalculates the energies, with no atom moved, and its figures aren't given here."]}, "run_times": {"this_calculation": ["The learned potential PET-MAD, relaxations and nudged elastic bands for an interstitial's hops (55 atoms, at least 4 paths, minima and saddles relaxed again with 325 atoms): 28 min on 16 vCPUs (AMD EPYC).", "The learned potential PET-MAD, finite-difference Hessian to precondition DFT's steps, 3 runs (55 atoms): 40 to 41 s each on 4 vCPUs (Intel Xeon), summing to 2.0 min.", "r²SCAN single point, 19 runs (55 atoms, 1 k-point, spin-polarised): 56 s to 1.7 min each on 4 vCPUs (AMD EPYC), summing to 21 min.", "Together these used 8.9 vCPU-hours."]}}